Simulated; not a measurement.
{"formula": "ZrRhAu2", "space_group": "I4/mmm", "property": "plasma frequency and Fermi velocity", "method": {"name": "r²SCAN", "program": "The DFT code and BoltzTraP2 26.3.1", "known_error": "In our tests on 28 metals, its plasma frequencies missed the measured ones by 13% in the median and were mostly too high, most of all in the magnets Fe and FeSn, at 1.7 and 2.6 times the measured."}, "notes": ["BoltzTraP2 interpolated the bands from 278 irreducible k-points. The sums over the Fermi surface are at 300 K, without spin–orbit coupling. The plasma frequency is Drude's, unscreened. All electrons are taken to have one mean free path λ, which isn't calculated. Correlations that make electrons heavier are left out."], "values": {"plasma_frequency_eV": 4.3, "rms_fermi_velocity_1e5_m_per_s": 6.6, "resistivity_times_mean_free_path_1e-16_ohm_m2": 18.7, "lowest_plasma_frequency_eV": 3.57, "highest_plasma_frequency_eV": 4.63, "resistivity_times_mean_free_path_along_best_axis_1e-16_ohm_m2": 16.1, "resistivity_times_mean_free_path_along_worst_axis_1e-16_ohm_m2": 27.4}, "structure": {"cell": {"a": 3.903, "c": 8.92}, "sites": [["Zr", "2a", 0, 0, 0], ["Rh", "2b", 0, 0, 0.5], ["Au", "4d", 0, 0.5, 0.25]], "relaxed_in": "r²SCAN", "starting_structure": "a calculated one from the Alexandria database"}, "ground_state": {"method": "r²SCAN", "program": "dft", "energy_above_hull_meV_per_atom": 5, "magnetic_order": "none"}, "notes_on_the_results": {"notes": ["The plasma frequency is 4.63 eV in the ab plane and 3.57 along c, with a root mean square of 4.30. On their own k-mesh, these sums have 0.28 states per eV and atom at the Fermi level.", "The resistivity times λ is 16.1 × 10⁻¹⁶ Ω m² in the ab plane and 27.4 along c, with a harmonic mean of 18.7."]}, "run_times": {"this_property": ["r²SCAN single point with band energies, 3 runs (4 atoms, 600 k-points): from 8 s (bands at 114 k-points) to 19 s (bands at 320 k-points) on 4 vCPUs (Intel Xeon), summing to 43 s.", "BoltzTraP2, band interpolation and Boltzmann transport, 2 runs (4 atoms, 3 bands): 7 s (114 irreducible k-points) and 7 s (278 irreducible k-points) on 4 vCPUs (Intel Xeon).", "Together these used 3.8 vCPU-minutes."]}}